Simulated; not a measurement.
{"material": "amorphous Al₀.₈Si₀.₂O₁.₆ on 4H-SiC", "family": "amorphous insulators on GaN and silicon carbide", "design": {"channel": "4H-SiC", "host": "Al", "guest": "Si", "share": 0.2, "nitrogen": 0}, "what": "one periodic stack of amorphous Al₀.₈Si₀.₂O₁.₆ and 4H-SiC(0001), with two interfaces", "formula": "Al36C120H24O84Si129", "method": "Quenched from the melt with the learned potential PET-MAD, and partly relaxed in r²SCAN with the channel's inner planes held. The barriers use this stack's line-up, HSE06 edges for the channel, and dielectric-dependent PBE0 edges for the vibrating glass. The channel is two mirrored halves, whose backs are capped with hydrogen and face each other across a gap.", "check_against_measurements": {"summary": "Barriers for holes were compared with 18 photoemission values from three groups, mostly of simple oxides on GaN. A change of insulator within one group's values was 0.63 eV off, against 1.03 eV for predicting no change, but among the metal oxides alone it was hardly better than predicting no change. Barriers for electrons failed the same check (1.6 eV off, no better than no change), and oxynitrides, the interface's own dipole and the other properties are unchecked.", "properties": {"barrier for holes": {"bar": "missed, with an error in a change of 0.63 eV, where 0.5 was allowed and predicting no change gives 1.03", "least_change_taken_as_resolved": "0.65 eV"}}, "failed": {"barrier for electrons": "an error in a change of 1.63 eV, against a bar of 0.50 and 1.60 for predicting no change"}}, "known_limit": "Against 12 measured cases on GaN and SiC, ten of this method's conduction edges were within about 0.8 eV, as often high as low. MgO's was about 3 eV too low, and that of an oxide of Al and Ti 1.5 eV too high. So a change in the barrier for electrons between insulators was no better than predicting none.", "caveats": ["By our own rule, a cell is partly crystallised if its cations' strongest Bragg peak is over half a perfect crystal's. Glassy ones have 0.15 to 0.4 of it, and some lie between.", "The hybrid's gaps of these glasses can miss those of real films by about 2 eV either way. Silica's is 9.9 eV against a measured 8.9 (Afanas'ev and Stesmans, 2000), and MgO's barriers on GaN are 2.3 eV for holes and 0.1 for electrons, against a measured 1.2 and 2.8 (Supardan and colleagues, 2019)."], "against_photoemission": "This very pair wasn't compared. In the check's Al₂O₃ on 4H-SiC, the insulator's conduction edge over the channel's valence edge is 0.82 eV below one group's measured value, and the barrier for holes is 0.71 eV above one group's measured value. This design may miss by another amount.", "quench_ps": 13.8, "partly_crystallised": false, "strongest_bragg_peak_of_the_cations": 0.18, "barriers_ev": {"electrons": 1.254, "holes": 3.142}, "r2scan_gap_at_one_k_point_ev": 1.903, "largest_force_left_ev_angstrom": 0.205, "structure_from_learned_potential": {"lattice_angstrom": [[9.228, 5.328, 0.0], [-9.228, 5.328, 0.0], [0.0, 0.0, 46.72]], "sites_fractional": [["Si", 0.997, 0.5011, 0.585], ["Si", 0.1685, 0.8331, 0.5882], ["Si", 0.0033, 0.0095, 0.5877], ["Si", 0.1653, 0.3398, 0.5856], ["Si", 0.3335, 0.6655, 0.588], ["Si", 0.3297, 0.1623, 0.5862], ["Si", 0.5019, 0.5096, 0.59], ["Si", 0.6672, 0.8368, 0.5858], ["Si", 0.4997, 0.0022, 0.5873], ["Si", 0.6676, 0.3341, 0.587], ["Si", 0.8332, 0.6665, 0.5869], ["Si", 0.8291, 0.1676, 0.5862], ["C", 0.1677, 0.6678, 0.5736], ["C", 0.3327, 0.9981, 0.5733], ["C", 0.1682, 0.1715, 0.5731], ["C", 0.3361, 0.5034, 0.5733], ["C", 0.4979, 0.8343, 0.5736], ["C", 0.4981, 0.3362, 0.5758], ["C", 0.6682, 0.6692, 0.5737], ["C", 0.8353, 0.0026, 0.5732], ["C", 0.6631, 0.1666, 0.5726], ["C", 0.832, 0.5014, 0.5724], ["C", 0.0024, 0.8376, 0.5752], ["C", 0.9958, 0.3341, 0.5724], ["Si", 0.1674, 0.6672, 0.5329], ["Si", 0.3333, 0.9991, 0.5327], ["Si", 0.167, 0.1675, 0.5327], ["Si", 0.3346, 0.5009, 0.533], ["Si", 0.4991, 0.8333, 0.533], ["Si", 0.4993, 0.3343, 0.5338], ["Si", 0.6666, 0.6667, 0.5331], ["Si", 0.834, 0.0003, 0.5328], ["Si", 0.6658, 0.1664, 0.5326], ["Si", 0.8329, 0.5, 0.5324], ["Si", 0.0005, 0.8343, 0.5335], ["Si", 0.9989, 0.3334, 0.5324], ["C", 0.1667, 0.5, 0.5193], ["C", 0.3333, 0.8333, 0.5193], ["C", 0.1667, 1.0, 0.5193], ["C", 0.3333, 0.3333, 0.5193], ["C", 0.5, 0.6667, 0.5193], ["C", 0.5, 0.1667, 0.5193], ["C", 0.6667, 0.5, 0.5193], ["C", 0.8333, 0.8333, 0.5193], ["C", 0.6667, 1.0, 0.5193], ["C", 0.8333, 0.3333, 0.5193], ["C", 0.0, 0.6667, 0.5193], ["C", 0.0, 0.1667, 0.5193], ["Si", 0.1667, 0.5, 0.4788], ["Si", 0.3333, 0.8333, 0.4788], ["Si", 0.1667, 1.0, 0.4788], ["Si", 0.3333, 0.3333, 0.4788], ["Si", 0.5, 0.6667, 0.4788], ["Si", 0.5, 0.1667, 0.4788], ["Si", 0.6667, 0.5, 0.4788], ["Si", 0.8333, 0.8333, 0.4788], ["Si", 0.6667, 1.0, 0.4788], ["Si", 0.8333, 0.3333, 0.4788], ["Si", 0.0, 0.6667, 0.4788], ["Si", 0.0, 0.1667, 0.4788], ["C", 0.1667, 0.6667, 0.4653], ["C", 0.3333, 0.0, 0.4653], ["C", 0.1667, 0.1667, 0.4653], ["C", 0.3333, 0.5, 0.4653], ["C", 0.5, 0.8333, 0.4653], ["C", 0.5, 0.3333, 0.4653], ["C", 0.6667, 0.6667, 0.4653], ["C", 0.8333, 0.0, 0.4653], ["C", 0.6667, 0.1667, 0.4653], ["C", 0.8333, 0.5, 0.4653], ["C", 0.0, 0.8333, 0.4653], ["C", 0.0, 0.3333, 0.4653], ["Si", 0.1667, 0.6667, 0.4249], ["Si", 0.3333, 0.0, 0.4249], ["Si", 0.1667, 0.1667, 0.4249], ["Si", 0.3333, 0.5, 0.4249], ["Si", 0.5, 0.8333, 0.4249], ["Si", 0.5, 0.3333, 0.4249], ["Si", 0.6667, 0.6667, 0.4249], ["Si", 0.8333, 0.0, 0.4249], ["Si", 0.6667, 0.1667, 0.4249], ["Si", 0.8333, 0.5, 0.4249], ["Si", 0.0, 0.8333, 0.4249], ["Si", 0.0, 0.3333, 0.4249], ["C", 1.0, 0.5, 0.4115], ["C", 0.1667, 0.8333, 0.4115], ["C", 0.0, 0.0, 0.4115], ["C", 0.1667, 0.3333, 0.4115], ["C", 0.3333, 0.6667, 0.4115], ["C", 0.3333, 0.1667, 0.4115], ["C", 0.5, 0.5, 0.4115], ["C", 0.6667, 0.8333, 0.4115], ["C", 0.5, 1.0, 0.4115], ["C", 0.6667, 0.3333, 0.4115], ["C", 0.8333, 0.6667, 0.4115], ["C", 0.8333, 0.1667, 0.4115], ["Si", 1.0, 0.5, 0.371], ["Si", 0.1667, 0.8333, 0.371], ["Si", 0.0, 0.0, 0.371], ["Si", 0.1667, 0.3333, 0.371], ["Si", 0.3333, 0.6667, 0.371], ["Si", 0.3333, 0.1667, 0.371], ["Si", 0.5, 0.5, 0.371], ["Si", 0.6667, 0.8333, 0.371], ["Si", 0.5, 1.0, 0.371], ["Si", 0.6667, 0.3333, 0.371], ["Si", 0.8333, 0.6667, 0.371], ["Si", 0.8333, 0.1667, 0.371], ["C", 0.1667, 0.6667, 0.3575], ["C", 0.3333, 0.0, 0.3575], ["C", 0.1667, 0.1667, 0.3575], ["C", 0.3333, 0.5, 0.3575], ["C", 0.5, 0.8333, 0.3575], ["C", 0.5, 0.3333, 0.3575], ["C", 0.6667, 0.6667, 0.3575], ["C", 0.8333, 0.0, 0.3575], ["C", 0.6667, 0.1667, 0.3575], ["C", 0.8333, 0.5, 0.3575], ["C", 0.0, 0.8333, 0.3575], ["C", 0.0, 0.3333, 0.3575], ["H", 0.1667, 0.6667, 0.3346], ["H", 0.3333, 0.0, 0.3346], ["H", 0.1667, 0.1667, 0.3346], ["H", 0.3333, 0.5, 0.3346], ["H", 0.5, 0.8333, 0.3346], ["H", 0.5, 0.3333, 0.3346], ["H", 0.6667, 0.6667, 0.3346], ["H", 0.8333, 0.0, 0.3346], ["H", 0.6667, 0.1667, 0.3346], ["H", 0.8333, 0.5, 0.3346], ["H", 0.0, 0.8333, 0.3346], ["H", 0.0, 0.3333, 0.3346], ["Si", 0.0004, 0.5037, 0.0008], ["Si", 0.1663, 0.8341, 0.9999], ["Si", 0.9979, 0.0021, 0.0014], ["Si", 0.168, 0.3392, 0.0005], ["Si", 0.3413, 0.672, 0.9989], ["Si", 0.327, 0.1699, 0.0002], ["Si", 0.5002, 0.5027, 0.0017], ["Si", 0.6715, 0.8398, 0.0004], ["Si", 0.5063, 0.0112, 0.9966], ["Si", 0.6634, 0.3353, 0.0009], ["Si", 0.8353, 0.6687, 0.0009], ["Si", 0.8322, 0.168, 0.9988], ["C", 0.1714, 0.6697, 0.013], ["C", 0.3343, 0.0039, 0.0111], ["C", 0.164, 0.1688, 0.0142], ["C", 0.3351, 0.5041, 0.0139], ["C", 0.5042, 0.8418, 0.0122], ["C", 0.496, 0.3342, 0.014], ["C", 0.6679, 0.67, 0.0133], ["C", 0.8337, 0.004, 0.0138], ["C", 0.6691, 0.1713, 0.0131], ["C", 0.832, 0.5013, 0.0141], ["C", 0.0009, 0.8363, 0.0139], ["C", 0.9985, 0.3351, 0.0126], ["Si", 0.168, 0.6673, 0.0536], ["Si", 0.3338, 0.0005, 0.053], ["Si", 0.1664, 0.1669, 0.0543], ["Si", 0.3335, 0.5008, 0.0541], ["Si", 0.5007, 0.8354, 0.0532], ["Si", 0.4989, 0.3332, 0.0543], ["Si", 0.6668, 0.6673, 0.0541], ["Si", 0.833, 0.0008, 0.0542], ["Si", 0.6673, 0.1671, 0.0536], ["Si", 0.8331, 0.4999, 0.0542], ["Si", 0.0003, 0.8338, 0.0542], ["Si", 0.9992, 0.3334, 0.0536], ["C", 0.1667, 0.5, 0.0672], ["C", 0.3333, 0.8333, 0.0672], ["C", 0.1667, 1.0, 0.0672], ["C", 0.3333, 0.3333, 0.0672], ["C", 0.5, 0.6667, 0.0672], ["C", 0.5, 0.1667, 0.0672], ["C", 0.6667, 0.5, 0.0672], ["C", 0.8333, 0.8333, 0.0672], ["C", 0.6667, 1.0, 0.0672], ["C", 0.8333, 0.3333, 0.0672], ["C", 0.0, 0.6667, 0.0672], ["C", 0.0, 0.1667, 0.0672], ["Si", 0.1667, 0.5, 0.1078], ["Si", 0.3333, 0.8333, 0.1078], ["Si", 0.1667, 1.0, 0.1078], ["Si", 0.3333, 0.3333, 0.1078], ["Si", 0.5, 0.6667, 0.1078], ["Si", 0.5, 0.1667, 0.1078], ["Si", 0.6667, 0.5, 0.1078], ["Si", 0.8333, 0.8333, 0.1078], ["Si", 0.6667, 1.0, 0.1078], ["Si", 0.8333, 0.3333, 0.1078], ["Si", 0.0, 0.6667, 0.1078], ["Si", 0.0, 0.1667, 0.1078], ["C", 0.1667, 0.6667, 0.1213], ["C", 0.3333, 0.0, 0.1213], ["C", 0.1667, 0.1667, 0.1213], ["C", 0.3333, 0.5, 0.1213], ["C", 0.5, 0.8333, 0.1213], ["C", 0.5, 0.3333, 0.1213], ["C", 0.6667, 0.6667, 0.1213], ["C", 0.8333, 0.0, 0.1213], ["C", 0.6667, 0.1667, 0.1213], ["C", 0.8333, 0.5, 0.1213], ["C", 0.0, 0.8333, 0.1213], ["C", 0.0, 0.3333, 0.1213], ["Si", 0.1667, 0.6667, 0.1617], ["Si", 0.3333, 0.0, 0.1617], ["Si", 0.1667, 0.1667, 0.1617], ["Si", 0.3333, 0.5, 0.1617], ["Si", 0.5, 0.8333, 0.1617], ["Si", 0.5, 0.3333, 0.1617], ["Si", 0.6667, 0.6667, 0.1617], ["Si", 0.8333, 0.0, 0.1617], ["Si", 0.6667, 0.1667, 0.1617], ["Si", 0.8333, 0.5, 0.1617], ["Si", 0.0, 0.8333, 0.1617], ["Si", 0.0, 0.3333, 0.1617], ["C", 1.0, 0.5, 0.175], ["C", 0.1667, 0.8333, 0.175], ["C", 0.0, 0.0, 0.175], ["C", 0.1667, 0.3333, 0.175], ["C", 0.3333, 0.6667, 0.175], ["C", 0.3333, 0.1667, 0.175], ["C", 0.5, 0.5, 0.175], ["C", 0.6667, 0.8333, 0.175], ["C", 0.5, 1.0, 0.175], ["C", 0.6667, 0.3333, 0.175], ["C", 0.8333, 0.6667, 0.175], ["C", 0.8333, 0.1667, 0.175], ["Si", 1.0, 0.5, 0.2156], ["Si", 0.1667, 0.8333, 0.2156], ["Si", 0.0, 0.0, 0.2156], ["Si", 0.1667, 0.3333, 0.2156], ["Si", 0.3333, 0.6667, 0.2156], ["Si", 0.3333, 0.1667, 0.2156], ["Si", 0.5, 0.5, 0.2156], ["Si", 0.6667, 0.8333, 0.2156], ["Si", 0.5, 1.0, 0.2156], ["Si", 0.6667, 0.3333, 0.2156], ["Si", 0.8333, 0.6667, 0.2156], ["Si", 0.8333, 0.1667, 0.2156], ["C", 0.1667, 0.6667, 0.2291], ["C", 0.3333, 0.0, 0.2291], ["C", 0.1667, 0.1667, 0.2291], ["C", 0.3333, 0.5, 0.2291], ["C", 0.5, 0.8333, 0.2291], ["C", 0.5, 0.3333, 0.2291], ["C", 0.6667, 0.6667, 0.2291], ["C", 0.8333, 0.0, 0.2291], ["C", 0.6667, 0.1667, 0.2291], ["C", 0.8333, 0.5, 0.2291], ["C", 0.0, 0.8333, 0.2291], ["C", 0.0, 0.3333, 0.2291], ["H", 0.1667, 0.6667, 0.252], ["H", 0.3333, 0.0, 0.252], ["H", 0.1667, 0.1667, 0.252], ["H", 0.3333, 0.5, 0.252], ["H", 0.5, 0.8333, 0.252], ["H", 0.5, 0.3333, 0.252], ["H", 0.6667, 0.6667, 0.252], ["H", 0.8333, 0.0, 0.252], ["H", 0.6667, 0.1667, 0.252], ["H", 0.8333, 0.5, 0.252], ["H", 0.0, 0.8333, 0.252], ["H", 0.0, 0.3333, 0.252], ["Al", 0.5025, 0.69, 0.6466], ["O", 0.3645, 0.2636, 0.7703], ["Si", 0.9984, 0.6671, 0.9526], ["O", 0.1235, 0.0883, 0.7501], ["Si", 0.8944, 0.2305, 0.6835], ["O", 0.3805, 0.3079, 0.7117], ["O", 0.283, 0.5972, 0.7796], ["O", 0.8521, 0.8961, 0.9076], ["O", 0.3137, 0.0649, 0.8454], ["O", 0.0171, 0.1477, 0.9208], ["O", 0.7375, 0.3171, 0.9171], ["O", 0.0247, 0.0431, 0.6228], ["Al", 0.7224, 0.726, 0.8924], ["O", 0.9894, 0.7076, 0.8213], ["O", 0.6691, 0.8246, 0.8667], ["Al", 0.8547, 0.4922, 0.903], ["Al", 0.8414, 0.4112, 0.7851], ["Al", 0.6281, 0.093, 0.7931], ["O", 0.5575, 0.8743, 0.6647], ["Al", 0.8344, 0.9954, 0.9393], ["O", 0.1466, 0.9902, 0.6658], ["O", 0.5374, 0.9175, 0.7749], ["O", 0.8796, 0.1723, 0.87], ["O", 0.2304, 0.8416, 0.7897], ["O", 0.3732, 0.6204, 0.6802], ["Al", 0.4911, 0.3356, 0.9496], ["O", 0.8082, 0.1541, 0.6203], ["Al", 0.5238, 0.6726, 0.9498], ["O", 0.894, 0.8953, 0.7081], ["O", 0.6358, 0.328, 0.9664], ["O", 0.7339, 0.7879, 0.8123], ["O", 0.9511, 0.8026, 0.7729], ["Al", 0.0001, 0.5645, 0.8389], ["Al", 0.4417, 0.8036, 0.6952], ["O", 0.1414, 0.8125, 0.9649], ["O", 0.0053, 0.5004, 0.768], ["Al", 0.9039, 0.1946, 0.7534], ["O", 0.8244, 0.0596, 0.6709], ["O", 0.8185, 0.1467, 0.9631], ["O", 0.3669, 0.0474, 0.7323], ["Al", 0.1889, 0.5236, 0.6932], ["O", 0.9028, 0.2194, 0.7176], ["O", 0.2404, 0.2595, 0.823], ["O", 0.2974, 0.1118, 0.6209], ["Al", 0.4914, 0.1943, 0.84], ["O", 0.7723, 0.2265, 0.7721], ["O", 0.2659, 0.2689, 0.6579], ["Al", 0.3575, 0.7788, 0.7888], ["O", 0.0612, 0.3544, 0.673], ["O", 0.5677, 0.6984, 0.914], ["O", 0.1702, 0.4774, 0.7284], ["Al", 0.8146, 0.2756, 0.855], ["O", 0.1704, 0.3355, 0.9661], ["Al", 0.6492, 0.2986, 0.6567], ["O", 0.6841, 0.8346, 0.9646], ["O", 0.9168, 0.465, 0.8708], ["Al", 0.0316, 0.6659, 0.6441], ["O", 0.3299, 0.6488, 0.6236], ["Al", 0.6803, 0.1561, 0.939], ["Si", 0.3932, 0.4172, 0.8345], ["Al", 0.1816, 0.2022, 0.7819], ["O", 0.3629, 0.5286, 0.8518], ["O", 0.6328, 0.2485, 0.8643], ["O", 0.0064, 0.5136, 0.6207], ["O", 0.6804, 0.0509, 0.8253], ["Al", 0.6485, 0.8652, 0.7527], ["O", 0.5093, 0.5057, 0.9651], ["O", 0.1136, 0.0054, 0.8071], ["Al", 0.5821, 0.3643, 0.8864], ["O", 0.4634, 0.3175, 0.9141], ["O", 0.6786, 0.337, 0.6209], ["O", 0.4984, 0.0046, 0.6234], ["O", 0.3369, 0.8993, 0.6816], ["Al", 0.9487, 0.9286, 0.7454], ["O", 0.6565, 0.8456, 0.6206], ["Al", 0.7355, 0.8851, 0.6893], ["O", 0.1099, 0.8453, 0.7175], ["Si", 0.1452, 0.4835, 0.7615], ["O", 0.4702, 0.3477, 0.8548], ["O", 0.6732, 0.7254, 0.6682], ["O", 0.4969, 0.4757, 0.8074], ["Si", 0.2802, 0.8954, 0.7157], ["O", 0.1529, 0.3529, 0.6194], ["O", 0.3162, 0.1931, 0.9642], ["Al", 0.7356, 0.6153, 0.6544], ["O", 0.0848, 0.3021, 0.7725], ["Al", 0.4257, 0.3107, 0.6768], ["O", 0.9211, 0.6917, 0.67], ["O", 0.8552, 0.6695, 0.966], ["Al", 0.136, 0.4793, 0.64], ["O", 0.6107, 0.8709, 0.7164], ["O", 0.4472, 0.7756, 0.8236], ["O", 0.3262, 0.7785, 0.7258], ["Al", 0.6822, 0.0054, 0.6403], ["O", 0.6762, 0.0045, 0.9186], ["O", 0.527, 0.041, 0.9624], ["Al", 0.6511, 0.8688, 0.8299], ["O", 0.1739, 0.8248, 0.6245], ["O", 0.1809, 0.6234, 0.8422], ["Al", 0.9513, 0.0765, 0.886], ["Al", 0.1372, 0.179, 0.9488], ["O", 0.8411, 0.6542, 0.6218], ["O", 0.9974, 0.5238, 0.9662], ["Al", 0.57, 0.8521, 0.8953], ["Al", 0.3528, 0.9964, 0.6484], ["O", 0.8754, 0.3926, 0.8215], ["Si", 0.1718, 0.1163, 0.6427], ["O", 0.9939, 0.0162, 0.9659], ["O", 0.778, 0.2751, 0.6736], ["O", 0.0716, 0.059, 0.8632], ["Si", 0.1804, 0.0887, 0.8381], ["O", 0.7244, 0.4912, 0.7815], ["O", 0.6191, 0.441, 0.6689], ["O", 0.5198, 0.5484, 0.6246], ["O", 0.4006, 0.7742, 0.8791], ["O", 0.1284, 0.6064, 0.6667], ["Al", 0.3114, 0.1732, 0.7358], ["Al", 0.7539, 0.6881, 0.7852], ["Si", 0.0785, 0.8319, 0.7974], ["O", 0.6756, 0.7195, 0.756], ["O", 0.7228, 0.5545, 0.8909], ["O", 0.5492, 0.211, 0.8037], ["O", 0.839, 0.007, 0.7585], ["Al", 0.5359, 0.3629, 0.7864], ["Al", 0.0142, 0.8558, 0.6887], ["O", 0.9844, 0.6486, 0.9192], ["Si", 0.343, 0.6752, 0.8506], ["O", 0.4667, 0.1711, 0.6648], ["O", 0.3739, 0.6721, 0.9647]]}, "structure_after_r2scan": {"lattice_angstrom": [[9.228, 5.328, 0.0], [-9.228, 5.328, 0.0], [0.0, 0.0, 46.72]], "sites_fractional": [["Si", 0.9976, 0.4978, 0.5846], ["Si", 0.1687, 0.8293, 0.5878], ["Si", 0.003, 0.0068, 0.5873], ["Si", 0.1673, 0.3397, 0.5863], ["Si", 0.3399, 0.6674, 0.5877], ["Si", 0.3282, 0.1585, 0.5864], ["Si", 0.5045, 0.5059, 0.5892], ["Si", 0.6689, 0.8354, 0.5852], ["Si", 0.5018, 0.9996, 0.5867], ["Si", 0.6685, 0.3317, 0.5872], ["Si", 0.8335, 0.6643, 0.5861], ["Si", 0.8306, 0.1645, 0.586], ["C", 0.1688, 0.665, 0.5737], ["C", 0.3336, 0.9959, 0.5734], ["C", 0.1688, 0.1706, 0.5734], ["C", 0.3377, 0.5014, 0.5734], ["C", 0.5015, 0.8347, 0.5726], ["C", 0.4983, 0.3321, 0.5759], ["C", 0.669, 0.6676, 0.5732], ["C", 0.8364, 0.0007, 0.5728], ["C", 0.6652, 0.1657, 0.5727], ["C", 0.8325, 0.4987, 0.5722], ["C", 0.0032, 0.8357, 0.575], ["C", 0.9975, 0.3318, 0.5725], ["Si", 0.1676, 0.6667, 0.533], ["Si", 0.3334, 0.9987, 0.5328], ["Si", 0.1672, 0.1678, 0.5329], ["Si", 0.3347, 0.5004, 0.5332], ["Si", 0.4998, 0.8335, 0.5327], ["Si", 0.4991, 0.3333, 0.5338], ["Si", 0.6666, 0.6665, 0.5329], ["Si", 0.8341, 0.0, 0.5326], ["Si", 0.6661, 0.1663, 0.5327], ["Si", 0.8328, 0.4993, 0.5324], ["Si", 0.0007, 0.834, 0.5334], ["Si", 0.9991, 0.3328, 0.5325], ["C", 0.1667, 0.5, 0.5193], ["C", 0.3333, 0.8333, 0.5193], ["C", 0.1667, 1.0, 0.5193], ["C", 0.3333, 0.3333, 0.5193], ["C", 0.5, 0.6667, 0.5193], ["C", 0.5, 0.1667, 0.5193], ["C", 0.6667, 0.5, 0.5193], ["C", 0.8333, 0.8333, 0.5193], ["C", 0.6667, 1.0, 0.5193], ["C", 0.8333, 0.3333, 0.5193], ["C", 0.0, 0.6667, 0.5193], ["C", 0.0, 0.1667, 0.5193], ["Si", 0.1667, 0.5, 0.4788], ["Si", 0.3333, 0.8333, 0.4788], ["Si", 0.1667, 1.0, 0.4788], ["Si", 0.3333, 0.3333, 0.4788], ["Si", 0.5, 0.6667, 0.4788], ["Si", 0.5, 0.1667, 0.4788], ["Si", 0.6667, 0.5, 0.4788], ["Si", 0.8333, 0.8333, 0.4788], ["Si", 0.6667, 1.0, 0.4788], ["Si", 0.8333, 0.3333, 0.4788], ["Si", 0.0, 0.6667, 0.4788], ["Si", 0.0, 0.1667, 0.4788], ["C", 0.1667, 0.6667, 0.4653], ["C", 0.3333, 0.0, 0.4653], ["C", 0.1667, 0.1667, 0.4653], ["C", 0.3333, 0.5, 0.4653], ["C", 0.5, 0.8333, 0.4653], ["C", 0.5, 0.3333, 0.4653], ["C", 0.6667, 0.6667, 0.4653], ["C", 0.8333, 0.0, 0.4653], ["C", 0.6667, 0.1667, 0.4653], ["C", 0.8333, 0.5, 0.4653], ["C", 0.0, 0.8333, 0.4653], ["C", 0.0, 0.3333, 0.4653], ["Si", 0.1667, 0.6667, 0.4249], ["Si", 0.3333, 0.0, 0.4249], ["Si", 0.1667, 0.1667, 0.4249], ["Si", 0.3333, 0.5, 0.4249], ["Si", 0.5, 0.8333, 0.4249], ["Si", 0.5, 0.3333, 0.4249], ["Si", 0.6667, 0.6667, 0.4249], ["Si", 0.8333, 0.0, 0.4249], ["Si", 0.6667, 0.1667, 0.4249], ["Si", 0.8333, 0.5, 0.4249], ["Si", 0.0, 0.8333, 0.4249], ["Si", 0.0, 0.3333, 0.4249], ["C", 1.0, 0.5, 0.4115], ["C", 0.1667, 0.8333, 0.4115], ["C", 0.0, 0.0, 0.4115], ["C", 0.1667, 0.3333, 0.4115], ["C", 0.3333, 0.6667, 0.4115], ["C", 0.3333, 0.1667, 0.4115], ["C", 0.5, 0.5, 0.4115], ["C", 0.6667, 0.8333, 0.4115], ["C", 0.5, 1.0, 0.4115], ["C", 0.6667, 0.3333, 0.4115], ["C", 0.8333, 0.6667, 0.4115], ["C", 0.8333, 0.1667, 0.4115], ["Si", 1.0, 0.5, 0.371], ["Si", 0.1667, 0.8333, 0.371], ["Si", 0.0, 0.0, 0.371], ["Si", 0.1667, 0.3333, 0.371], ["Si", 0.3333, 0.6667, 0.371], ["Si", 0.3333, 0.1667, 0.371], ["Si", 0.5, 0.5, 0.371], ["Si", 0.6667, 0.8333, 0.371], ["Si", 0.5, 1.0, 0.371], ["Si", 0.6667, 0.3333, 0.371], ["Si", 0.8333, 0.6667, 0.371], ["Si", 0.8333, 0.1667, 0.371], ["C", 0.1667, 0.6667, 0.3575], ["C", 0.3333, 0.0, 0.3575], ["C", 0.1667, 0.1667, 0.3575], ["C", 0.3333, 0.5, 0.3575], ["C", 0.5, 0.8333, 0.3575], ["C", 0.5, 0.3333, 0.3575], ["C", 0.6667, 0.6667, 0.3575], ["C", 0.8333, 0.0, 0.3575], ["C", 0.6667, 0.1667, 0.3575], ["C", 0.8333, 0.5, 0.3575], ["C", 0.0, 0.8333, 0.3575], ["C", 0.0, 0.3333, 0.3575], ["H", 0.1667, 0.6667, 0.3346], ["H", 0.3333, 0.0, 0.3346], ["H", 0.1667, 0.1667, 0.3346], ["H", 0.3333, 0.5, 0.3346], ["H", 0.5, 0.8333, 0.3346], ["H", 0.5, 0.3333, 0.3346], ["H", 0.6667, 0.6667, 0.3346], ["H", 0.8333, 0.0, 0.3346], ["H", 0.6667, 0.1667, 0.3346], ["H", 0.8333, 0.5, 0.3346], ["H", 0.0, 0.8333, 0.3346], ["H", 0.0, 0.3333, 0.3346], ["Si", 0.9988, 0.5004, 0.0007], ["Si", 0.1644, 0.8307, 0.9995], ["Si", 0.9962, 0.9984, 0.0015], ["Si", 0.1657, 0.3352, 0.9999], ["Si", 0.3393, 0.6684, 0.9987], ["Si", 0.3251, 0.166, 0.0003], ["Si", 0.498, 0.4982, 0.0016], ["Si", 0.6694, 0.8356, 0.0004], ["Si", 0.504, 0.0073, 0.9966], ["Si", 0.6623, 0.333, 0.0006], ["Si", 0.834, 0.6656, 0.0007], ["Si", 0.8301, 0.1639, 0.9983], ["C", 0.17, 0.6669, 0.0129], ["C", 0.3324, 0.0004, 0.011], ["C", 0.1623, 0.1658, 0.0142], ["C", 0.3328, 0.5003, 0.0136], ["C", 0.5025, 0.8387, 0.0121], ["C", 0.4946, 0.3309, 0.014], ["C", 0.6663, 0.6664, 0.0131], ["C", 0.8319, 0.0007, 0.0137], ["C", 0.6677, 0.1686, 0.0128], ["C", 0.8308, 0.4986, 0.0141], ["C", 0.9996, 0.8335, 0.0138], ["C", 0.9969, 0.332, 0.0122], ["Si", 0.1679, 0.6668, 0.0535], ["Si", 0.3333, 0.9998, 0.053], ["Si", 0.166, 0.1665, 0.0542], ["Si", 0.3329, 0.5, 0.0539], ["Si", 0.5005, 0.8349, 0.0531], ["Si", 0.4986, 0.3326, 0.0543], ["Si", 0.6666, 0.6666, 0.054], ["Si", 0.8326, 0.0003, 0.0541], ["Si", 0.6672, 0.1667, 0.0534], ["Si", 0.8327, 0.4994, 0.0541], ["Si", 0.0001, 0.8333, 0.0541], ["Si", 0.9988, 0.3327, 0.0534], ["C", 0.1667, 0.5, 0.0672], ["C", 0.3333, 0.8333, 0.0672], ["C", 0.1667, 1.0, 0.0672], ["C", 0.3333, 0.3333, 0.0672], ["C", 0.5, 0.6667, 0.0672], ["C", 0.5, 0.1667, 0.0672], ["C", 0.6667, 0.5, 0.0672], ["C", 0.8333, 0.8333, 0.0672], ["C", 0.6667, 1.0, 0.0672], ["C", 0.8333, 0.3333, 0.0672], ["C", 0.0, 0.6667, 0.0672], ["C", 0.0, 0.1667, 0.0672], ["Si", 0.1667, 0.5, 0.1078], ["Si", 0.3333, 0.8333, 0.1078], ["Si", 0.1667, 1.0, 0.1078], ["Si", 0.3333, 0.3333, 0.1078], ["Si", 0.5, 0.6667, 0.1078], ["Si", 0.5, 0.1667, 0.1078], ["Si", 0.6667, 0.5, 0.1078], ["Si", 0.8333, 0.8333, 0.1078], ["Si", 0.6667, 1.0, 0.1078], ["Si", 0.8333, 0.3333, 0.1078], ["Si", 0.0, 0.6667, 0.1078], ["Si", 0.0, 0.1667, 0.1078], ["C", 0.1667, 0.6667, 0.1213], ["C", 0.3333, 0.0, 0.1213], ["C", 0.1667, 0.1667, 0.1213], ["C", 0.3333, 0.5, 0.1213], ["C", 0.5, 0.8333, 0.1213], ["C", 0.5, 0.3333, 0.1213], ["C", 0.6667, 0.6667, 0.1213], ["C", 0.8333, 0.0, 0.1213], ["C", 0.6667, 0.1667, 0.1213], ["C", 0.8333, 0.5, 0.1213], ["C", 0.0, 0.8333, 0.1213], ["C", 0.0, 0.3333, 0.1213], ["Si", 0.1667, 0.6667, 0.1617], ["Si", 0.3333, 0.0, 0.1617], ["Si", 0.1667, 0.1667, 0.1617], ["Si", 0.3333, 0.5, 0.1617], ["Si", 0.5, 0.8333, 0.1617], ["Si", 0.5, 0.3333, 0.1617], ["Si", 0.6667, 0.6667, 0.1617], ["Si", 0.8333, 0.0, 0.1617], ["Si", 0.6667, 0.1667, 0.1617], ["Si", 0.8333, 0.5, 0.1617], ["Si", 0.0, 0.8333, 0.1617], ["Si", 0.0, 0.3333, 0.1617], ["C", 1.0, 0.5, 0.175], ["C", 0.1667, 0.8333, 0.175], ["C", 0.0, 0.0, 0.175], ["C", 0.1667, 0.3333, 0.175], ["C", 0.3333, 0.6667, 0.175], ["C", 0.3333, 0.1667, 0.175], ["C", 0.5, 0.5, 0.175], ["C", 0.6667, 0.8333, 0.175], ["C", 0.5, 1.0, 0.175], ["C", 0.6667, 0.3333, 0.175], ["C", 0.8333, 0.6667, 0.175], ["C", 0.8333, 0.1667, 0.175], ["Si", 1.0, 0.5, 0.2156], ["Si", 0.1667, 0.8333, 0.2156], ["Si", 0.0, 0.0, 0.2156], ["Si", 0.1667, 0.3333, 0.2156], ["Si", 0.3333, 0.6667, 0.2156], ["Si", 0.3333, 0.1667, 0.2156], ["Si", 0.5, 0.5, 0.2156], ["Si", 0.6667, 0.8333, 0.2156], ["Si", 0.5, 1.0, 0.2156], ["Si", 0.6667, 0.3333, 0.2156], ["Si", 0.8333, 0.6667, 0.2156], ["Si", 0.8333, 0.1667, 0.2156], ["C", 0.1667, 0.6667, 0.2291], ["C", 0.3333, 0.0, 0.2291], ["C", 0.1667, 0.1667, 0.2291], ["C", 0.3333, 0.5, 0.2291], ["C", 0.5, 0.8333, 0.2291], ["C", 0.5, 0.3333, 0.2291], ["C", 0.6667, 0.6667, 0.2291], ["C", 0.8333, 0.0, 0.2291], ["C", 0.6667, 0.1667, 0.2291], ["C", 0.8333, 0.5, 0.2291], ["C", 0.0, 0.8333, 0.2291], ["C", 0.0, 0.3333, 0.2291], ["H", 0.1667, 0.6667, 0.252], ["H", 0.3333, 0.0, 0.252], ["H", 0.1667, 0.1667, 0.252], ["H", 0.3333, 0.5, 0.252], ["H", 0.5, 0.8333, 0.252], ["H", 0.5, 0.3333, 0.252], ["H", 0.6667, 0.6667, 0.252], ["H", 0.8333, 0.0, 0.252], ["H", 0.6667, 0.1667, 0.252], ["H", 0.8333, 0.5, 0.252], ["H", 0.0, 0.8333, 0.252], ["H", 0.0, 0.3333, 0.252], ["Al", 0.5045, 0.6823, 0.6445], ["O", 0.352, 0.2137, 0.7711], ["Si", 0.9966, 0.6622, 0.9524], ["O", 0.1072, 0.0385, 0.751], ["Si", 0.8691, 0.1937, 0.6848], ["O", 0.3714, 0.2612, 0.7136], ["O", 0.2795, 0.564, 0.7774], ["O", 0.846, 0.8764, 0.9084], ["O", 0.3083, 0.0304, 0.8468], ["O", 0.0161, 0.1317, 0.9202], ["O", 0.723, 0.2999, 0.9161], ["O", 0.0195, 0.0372, 0.6224], ["Al", 0.7184, 0.7028, 0.8935], ["O", 0.9888, 0.6776, 0.8233], ["O", 0.6662, 0.7944, 0.8666], ["Al", 0.8526, 0.479, 0.9037], ["Al", 0.835, 0.3754, 0.7864], ["Al", 0.6192, 0.0535, 0.7937], ["O", 0.5648, 0.867, 0.6648], ["Al", 0.832, 0.9815, 0.9395], ["O", 0.1275, 0.9658, 0.6654], ["O", 0.5274, 0.8779, 0.7746], ["O", 0.8781, 0.1464, 0.8697], ["O", 0.2271, 0.8047, 0.7911], ["O", 0.3747, 0.608, 0.6787], ["Al", 0.4872, 0.328, 0.9497], ["O", 0.814, 0.1508, 0.6203], ["Al", 0.52, 0.6647, 0.9502], ["O", 0.8807, 0.8681, 0.7083], ["O", 0.635, 0.3273, 0.9662], ["O", 0.7179, 0.7388, 0.8115], ["O", 0.9498, 0.7628, 0.7741], ["Al", 0.9982, 0.5345, 0.8401], ["Al", 0.4424, 0.7882, 0.6929], ["O", 0.1396, 0.8077, 0.9645], ["O", 0.9978, 0.4588, 0.7686], ["Al", 0.8944, 0.1645, 0.754], ["O", 0.8266, 0.0335, 0.6709], ["O", 0.814, 0.1377, 0.9624], ["O", 0.3473, 0.9917, 0.7327], ["Al", 0.2014, 0.5415, 0.696], ["O", 0.87, 0.1855, 0.7189], ["O", 0.2338, 0.2228, 0.8244], ["O", 0.2881, 0.1003, 0.6209], ["Al", 0.4865, 0.1592, 0.8413], ["O", 0.7634, 0.192, 0.7739], ["O", 0.2521, 0.2478, 0.6599], ["Al", 0.3514, 0.7397, 0.7898], ["O", 0.0249, 0.3213, 0.6739], ["O", 0.5648, 0.6807, 0.9145], ["O", 0.1572, 0.4383, 0.7269], ["Al", 0.8148, 0.2546, 0.8571], ["O", 0.1648, 0.3271, 0.9655], ["Al", 0.6318, 0.2726, 0.656], ["O", 0.6816, 0.8273, 0.9644], ["O", 0.9153, 0.4416, 0.8725], ["Al", 0.0279, 0.6536, 0.6435], ["O", 0.3586, 0.6703, 0.6221], ["Al", 0.6724, 0.1369, 0.9383], ["Si", 0.388, 0.3792, 0.8354], ["Al", 0.1693, 0.1571, 0.7818], ["O", 0.3609, 0.4929, 0.8528], ["O", 0.6304, 0.2158, 0.865], ["O", 0.996, 0.5005, 0.6205], ["O", 0.6695, 0.0034, 0.8247], ["Al", 0.6457, 0.8364, 0.7524], ["O", 0.5049, 0.4983, 0.965], ["O", 0.1096, 0.97, 0.808], ["Al", 0.5828, 0.3332, 0.8884], ["O", 0.4567, 0.2997, 0.9143], ["O", 0.6782, 0.3335, 0.6214], ["O", 0.5, 0.9995, 0.6229], ["O", 0.3315, 0.8781, 0.6797], ["Al", 0.9217, 0.8799, 0.7464], ["O", 0.6627, 0.8443, 0.6201], ["Al", 0.7262, 0.8598, 0.6886], ["O", 0.0909, 0.8039, 0.7144], ["Si", 0.1389, 0.4455, 0.7605], ["O", 0.4703, 0.3146, 0.8554], ["O", 0.6673, 0.7054, 0.6669], ["O", 0.4831, 0.4333, 0.807], ["Si", 0.2586, 0.8534, 0.7124], ["O", 0.1571, 0.3561, 0.6203], ["O", 0.3123, 0.1862, 0.9642], ["Al", 0.7166, 0.5878, 0.6514], ["O", 0.0803, 0.265, 0.7717], ["Al", 0.4125, 0.2853, 0.6782], ["O", 0.9064, 0.6631, 0.6688], ["O", 0.8541, 0.6658, 0.9656], ["Al", 0.0844, 0.429, 0.6432], ["O", 0.5986, 0.8393, 0.7166], ["O", 0.4405, 0.732, 0.8235], ["O", 0.292, 0.7208, 0.719], ["Al", 0.6877, 0.002, 0.6406], ["O", 0.669, 0.9866, 0.9178], ["O", 0.5223, 0.0338, 0.9622], ["Al", 0.6436, 0.8266, 0.8294], ["O", 0.1747, 0.8157, 0.6243], ["O", 0.1764, 0.5824, 0.8423], ["Al", 0.9488, 0.0512, 0.8862], ["Al", 0.1347, 0.1704, 0.9488], ["O", 0.8386, 0.6486, 0.6207], ["O", 0.9952, 0.5189, 0.9659], ["Al", 0.5682, 0.831, 0.8944], ["Al", 0.3465, 0.9769, 0.6462], ["O", 0.8706, 0.3633, 0.8231], ["Si", 0.161, 0.0983, 0.6434], ["O", 0.9911, 0.0092, 0.966], ["O", 0.7353, 0.2088, 0.672], ["O", 0.0616, 0.0212, 0.8636], ["Si", 0.175, 0.0539, 0.8392], ["O", 0.7146, 0.4524, 0.7819], ["O", 0.6056, 0.4165, 0.6692], ["O", 0.5289, 0.54, 0.6241], ["O", 0.3976, 0.7445, 0.8785], ["O", 0.1174, 0.5826, 0.6665], ["Al", 0.2956, 0.1215, 0.7366], ["Al", 0.7539, 0.6497, 0.7848], ["Si", 0.0763, 0.7978, 0.7986], ["O", 0.709, 0.7117, 0.7539], ["O", 0.7185, 0.532, 0.8912], ["O", 0.5412, 0.1723, 0.8048], ["O", 0.8305, 0.9794, 0.7596], ["Al", 0.5239, 0.3196, 0.787], ["Al", 0.994, 0.8275, 0.6873], ["O", 0.9812, 0.6386, 0.919], ["Si", 0.3389, 0.6375, 0.8511], ["O", 0.4497, 0.1483, 0.6641], ["O", 0.3719, 0.668, 0.9646]]}, "definitions": "The barrier for holes is the channel's valence edge less the insulator's, and that for electrons is the insulator's conduction edge less the channel's. By our own rule, the glass's valence edge passes over one filled level for every 20 anions, which in oxides usually puts it 0.2 to 0.7 eV under the highest, and with nitrogen can put it further. Its conduction edge passes over up to as many empty levels that are spread over fewer than ten atoms.", "run_times": ["r²SCAN and HSE06 on the channel's crystal (8 atoms): 8 s on 16 vCPUs (Intel Xeon).", "melt, quench and vibrations of the glass with PET-MAD, 6 runs (117 atoms): 1,820 to 1,961 s each on 4 vCPUs (AMD EPYC).", "r²SCAN relaxation of the glass in the DFT code, 6 runs (117 atoms): 81 to 266 s each on 16 vCPUs (AMD EPYC).", "levels of the glass in the DFT code, once with HSE06 and twice with dielectric-dependent PBE0, 6 runs (117 atoms): 115 to 319 s each on 16 vCPUs (AMD EPYC).", "melt and quench of the insulator on the channel with PET-MAD, 10 runs (297 atoms): 975 to 6,351 s each on 16 vCPUs (AMD EPYC, Intel Xeon).", "r²SCAN relaxation of the stack in the DFT code, 10 runs (393 atoms): 176 to 672 s each on 16 vCPUs (AMD EPYC, Intel Xeon)."]}